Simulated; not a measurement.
{"case": "Ge in place of Si at the interface of Er₃Si₅(11-21) on Si(001)", "method": "The results below are calculated by density functional theory, and not measured. Each follows the name of its functional. The learned potential PET-MAD relaxed 276 starting structures. From its lowest, r²SCAN in our DFT code (PAW, 500 eV, Gaussian smearing of 0.1 eV) relaxed 22 to 0.02 eV/Å on a shifted 3×3 k-mesh, and gave the listed sites' values on 6×6. The slab has a dipole correction. Its two ends are held, at the distance that PET-MAD's relaxation or else the clean cell gave, unless r²SCAN's stress across it was over 0.3 GPa and so reset that. HSE06, also in our DFT code, ran on the whole cell at r²SCAN's structures. Its value is its difference from r²SCAN on 2×2, added to r²SCAN's. Band edges are the bulk crystal's in the same functional, placed in the cell by the potential at its atoms. For the lower density, only each region's lowest site, and any undistorted rival of a distorted one, were relaxed again by r²SCAN in a wider cell, with spin where they had it and values on 2×2. The meshes leave a change of under about 0.03 eV between the densities unresolved. Er is trivalent, with its 4f shell in the core, and PET-MAD was given Y in its place. A site has spin only where a moment is given. Nothing has spin–orbit coupling.", "check_against_measurements": "This method failed its check against measurements: r²SCAN missed 14 segregation and partition energies at silicides and germanides by 0.46 eV (root mean square), against 0.28 eV for guessing zero, though nearly all of those rest on one study each and about half weren't at equilibrium. Its shifts at the lowest site missed 22 measured changes in the effective barrier, mostly at unknown densities of dopant, by 0.26 eV, against 0.29 eV for guessing no change, and had the right sign for only 11 of the 15 that were 0.1 eV or more. No measurement tested the segregation energy from the semiconductor's interior, which site is lowest, the barriers themselves, or any value in HSE06 or at the lower density.", "numerical_checks": "In 24 cases at contacts, r²SCAN single points in VASP came within 0.08 eV of our DFT code's for one segregation energy each and any shift, and a finer k-mesh moved those by up to 0.04 eV. A longer search found no lower site for that energy but for a form of Se in Si that only a dense sheet can take. A slab thinner by a fifth moved four dopants' energies at one contact by up to 0.07 eV from the semiconductor's interior and 0.13 eV from the metal's.", "limits": "This is one ordered interface at 0 K, with one dopant atom in each cell. It has no steps, dislocations, vacancies, clusters or second phases, which can dominate a real sample, and nothing tests whether so much of the dopant would dissolve.", "interface": "Calculated figures here are r²SCAN's, unless another method is named. Er₃Si₅ (AlB₂ type with ordered vacancies, space group P-62m, with a = 6.52 and c = 4.12 Å before straining) is laid with its (11-21) face on Si(001), and its [−1 1 0 0] direction along the semiconductor's [0 1 0]. The semiconductor has r²SCAN's own lattice, and the contact is strained to fit it, by −3.7% along that direction and +3.6% across it. This orientation was picked because it fits a small cell, and needn't be the one in which a real film grows. The Si ends in a plane of 4 Si, with 1 bond between those atoms. The next plane has 2 Si, and the one over it 1 Si. At the interface, 1 Si lies off the contact's own sites, and is counted with it. The bonds from the semiconductor to the contact, up to 1.2 times the sum of the covalent radii, are 5 Si–Si of 2.31 to 2.43 Å and 4 Si–Er of 3.00 to 3.33 Å. The contact lacks 1 Si, whose site 2.0 Å over the boundary is empty. The slab has 29 Å of the semiconductor under 15 Å of the contact. The contact's far face is held on the strained crystal's sites, and is bare. Hydrogen closes every bond of the semiconductor's far face. The learned potential PET-MAD searched over where each crystal ends and how the two lie, with single atoms of Er and Si added or removed, and r²SCAN relaxed 10 of its lowest structures. The lowest of those was taken. Short anneals with that potential then found no lower arrangement of the same atoms, and in r²SCAN another is only 0.18 eV higher. Er has its 4f shell in the core, and in that search the learned potential treated it as yttrium. The search may have missed a lower structure, and kept only abrupt ones, so any mixing or further reaction of the two crystals is left out. The structure wasn't compared with a measured one.", "definitions": "The segregation energy is that of the cell with Ge on the lowest site found at the interface, less that with it on the lowest found in one side's interior, both in place of Si. It is negative where the dopant prefers the interface, which reaches from about 3.6 Å under the boundary to 3.4 Å over it. The boundary is the height at which Si, below, meets Er₃Si₅. The energies in sites count from that lowest site at the interface. Every cell is neutral and has one dopant, so in an interior too the dopants form a sheet. Its carriers can pass to the other side, 1 to 2 nm away, so that reference isn't a bulk crystal's at a set Fermi level. The shift is the doped cell's barrier for electrons less the clean cell's, from the electrostatic potential at the deep atoms of each side, so that it includes any band bending in the first 1 to 2 nm. The barrier for holes changes by as much the other way. A barrier lies between the Fermi level and a band edge of bulk Si, and is negative where the Fermi level is in that band. Ge was also tried in place of Er or as an interstitial, with DFT only where the potential put that near the lowest. Sites that replace different atoms are compared at the chemical potentials that the crystals Si and Er₃Si₅ set.", "warnings": ["HSE06 had a coarse k-mesh here, on which other contacts' shifts were up to about 0.1 eV off."], "dopant_density_in_1e14_per_cm2": 1.69, "segregation_energy_eV": {"from the interior of Si": {"r2SCAN": -0.24, "HSE06": -0.24}, "from the interior of Er₃Si₅": {"r2SCAN": -0.19, "HSE06": -0.19}}, "electron_barrier_shift_eV": {"r2SCAN": 0.0, "HSE06": 0.0}, "lowest_site_at_the_interface": {"relaxed_in": "r2SCAN", "place": "the third atomic layer of Er₃Si₅", "sort": "in place of Si", "height_over_the_boundary_A": 2.0, "neighbours": "2 Si at 2.39 to 2.48 Å and 4 Er at 2.94 to 3.18 Å", "replaces_atom": 103}, "partition_energy_eV": {"inside Er₃Si₅ less inside Si": {"r2SCAN": -0.05, "HSE06": -0.05}}, "barriers_eV": {"r2SCAN": {"clean": {"for electrons": 0.58, "for holes": 0.2}, "doped": {"for electrons": 0.58, "for holes": 0.2}}, "HSE06": {"clean": {"for electrons": 0.77, "for holes": 0.38}, "doped": {"for electrons": 0.77, "for holes": 0.38}}}, "at_a_lower_density_in_r2SCAN": {"dopant_density_in_1e14_per_cm2": 0.42, "segregation_energy_eV": {"from the interior of Si": -0.24, "from the interior of Er₃Si₅": -0.19}, "electron_barrier_shift_eV": 0.0, "neighbours_at_the_interface": "2 Si at 2.39 to 2.47 Å and 4 Er at 2.95 to 3.17 Å"}, "sites": [{"relaxed_in": "r2SCAN", "place": "the interior of Si", "sort": "in place of Si", "height_over_the_boundary_A": -15.6, "neighbours": "4 Si at 2.39 Å", "replaces_atom": 43, "counts_as_the_interface": false, "energy_eV": {"r2SCAN": 0.24, "HSE06": 0.24}}, {"relaxed_in": "r2SCAN", "place": "the seventh atomic layer of Si", "sort": "in place of Si", "height_over_the_boundary_A": -8.7, "neighbours": "4 Si at 2.39 to 2.40 Å", "replaces_atom": 59, "counts_as_the_interface": false, "energy_eV": {"r2SCAN": 0.23}}, {"relaxed_in": "r2SCAN", "place": "the third atomic layer of Si", "sort": "in place of Si", "height_over_the_boundary_A": -3.2, "neighbours": "4 Si at 2.39 to 2.43 Å", "replaces_atom": 88, "counts_as_the_interface": true, "energy_eV": {"r2SCAN": 0.21, "HSE06": 0.21}, "electron_barrier_shift_eV": {"r2SCAN": 0.0, "HSE06": 0.0}}, {"relaxed_in": "r2SCAN", "place": "the first atomic layer of Si", "sort": "in place of Si", "height_over_the_boundary_A": -0.5, "neighbours": "3 Si at 2.42 to 2.56 Å and 2 Er at 3.00 to 3.30 Å", "replaces_atom": 97, "counts_as_the_interface": true, "energy_eV": {"r2SCAN": 0.01, "HSE06": 0.01}, "electron_barrier_shift_eV": {"r2SCAN": 0.01, "HSE06": 0.0}}, {"relaxed_in": "r2SCAN", "place": "the first atomic layer of Er₃Si₅", "sort": "in place of Si", "height_over_the_boundary_A": 0.7, "neighbours": "3 Si at 2.36 to 2.66 Å and 2 Er at 2.71 to 2.97 Å", "replaces_atom": 102, "counts_as_the_interface": true, "energy_eV": {"r2SCAN": 0.03}, "electron_barrier_shift_eV": {"r2SCAN": 0.01}}, {"relaxed_in": "r2SCAN", "place": "the third atomic layer of Er₃Si₅", "sort": "in place of Si", "height_over_the_boundary_A": 2.0, "neighbours": "2 Si at 2.39 to 2.48 Å and 4 Er at 2.94 to 3.18 Å", "replaces_atom": 103, "counts_as_the_interface": true, "energy_eV": {"r2SCAN": 0.0, "HSE06": 0.0}, "electron_barrier_shift_eV": {"r2SCAN": 0.0, "HSE06": 0.0}}, {"relaxed_in": "r2SCAN", "place": "the third atomic layer of Er₃Si₅", "sort": "in place of Si", "height_over_the_boundary_A": 2.3, "neighbours": "3 Si at 2.45 to 3.02 Å and 5 Er at 2.94 to 3.34 Å", "replaces_atom": 105, "counts_as_the_interface": true, "energy_eV": {"r2SCAN": 0.04}, "electron_barrier_shift_eV": {"r2SCAN": 0.03}}, {"relaxed_in": "r2SCAN", "place": "the interior of Er₃Si₅", "sort": "in place of Si", "height_over_the_boundary_A": 7.1, "neighbours": "4 Si at 2.44 to 2.99 Å and 6 Er at 2.95 to 3.28 Å", "replaces_atom": 117, "counts_as_the_interface": false, "energy_eV": {"r2SCAN": 0.19}}, {"relaxed_in": "r2SCAN", "place": "the interior of Er₃Si₅", "sort": "in place of Si", "height_over_the_boundary_A": 9.7, "neighbours": "4 Si at 2.44 to 3.02 Å and 6 Er at 2.92 to 3.27 Å", "replaces_atom": 126, "counts_as_the_interface": false, "energy_eV": {"r2SCAN": 0.19, "HSE06": 0.19}}], "change_in_an_electrons_potential_energy": {"about": "In r²SCAN, with the dopant on that lowest site: the median over the other atoms in slices of 4 Å, against the deep atoms of Si.", "height_over_the_boundary_A": [-29, -26, -22, -18, -14, -10, -6, -2, 2, 6, 10, 14], "eV": [0.0, 0.0, 0.0, 0.0, 0.0, 0.0, 0.0, 0.0, -0.01, 0.0, 0.0, 0.0]}, "structures": {"about": "Cartesian positions in Å, both relaxed in r²SCAN. The doped one has the lowest site at the interface, and began from PET-MAD's relaxed structure. Atoms count from 1.", "cell": [[7.6993, 0.0, 0.0], [0.0, 7.6993, 0.0], [0.0, 0.0, 58.9271]], "boundary_z": 36.98, "held_atoms": [1, 2, 9, 10, 17, 18, 25, 26, 33, 34, 35, 36, 37, 38, 39, 40, 138, 139, 140, 141, 142, 143, 144, 145], "clean": ["Si 1.615 5.769 7.873", "Si 1.963 7.694 9.159", "Si 3.884 3.845 10.519", "Si 3.847 5.770 11.878", "Si 5.772 1.921 13.239", "Si 5.775 3.846 14.600", "Si 0.000 7.695 15.962", "Si 7.700 1.922 17.323", "Si 1.615 1.920 7.874", "Si 1.963 3.845 9.159", "Si 3.884 7.695 10.518", "Si 3.847 1.920 11.879", "Si 5.772 5.770 13.239", "Si 5.775 7.695 14.600", "Si 0.000 3.846 15.962", "Si 7.700 5.770 17.324", "Si 5.465 5.769 7.873", "Si 5.813 7.694 9.159", "Si 0.034 3.845 10.518", "Si 7.697 5.770 11.878", "Si 1.922 1.921 13.239", "Si 1.925 3.846 14.600", "Si 3.850 7.695 15.961", "Si 3.850 1.921 17.321", "Si 5.465 1.920 7.873", "Si 5.813 3.845 9.159", "Si 0.034 7.695 10.518", "Si 7.697 1.920 11.878", "Si 1.922 5.770 13.239", "Si 1.925 7.695 14.600", "Si 3.850 3.846 15.961", "Si 3.849 5.771 17.322", "H 0.142 5.769 7.671", "H 2.182 5.769 6.500", "H 2.180 1.920 6.500", "H 0.142 1.920 7.673", "H 3.991 5.769 7.671", "H 6.031 5.769 6.500", "H 3.992 1.920 7.669", "H 6.032 1.920 6.500", "Si 1.926 5.771 18.685", "Si 1.926 7.697 20.045", "Si 3.851 3.846 21.412", "Si 3.851 5.774 22.771", "Si 5.779 1.920 24.134", "Si 5.778 3.849 25.491", "Si 0.004 7.696 26.875", "Si 0.005 1.936 28.227", "Si 1.942 5.762 29.595", "Si 1.930 0.005 30.935", "Si 3.871 3.848 32.411", "Si 1.926 1.922 18.684", "Si 1.927 3.846 20.047", "Si 3.851 7.697 21.408", "Si 3.851 1.920 22.774", "Si 5.780 5.773 24.130", "Si 5.784 7.694 25.497", "Si 0.003 3.852 26.855", "Si 0.005 5.763 28.237", "Si 1.948 1.926 29.573", "Si 1.977 3.831 30.963", "Si 3.859 0.021 32.294", "Si 5.774 5.771 18.684", "Si 5.774 7.697 20.044", "Si 7.699 3.846 21.405", "Si 7.699 5.772 22.763", "Si 1.921 1.921 24.130", "Si 1.921 3.850 25.484", "Si 3.849 7.692 26.841", "Si 3.848 1.921 28.188", "Si 5.757 5.768 29.574", "Si 5.757 0.011 30.903", "Si 0.003 3.819 32.230", "Si 5.774 1.922 18.683", "Si 5.773 3.846 20.046", "Si 7.699 7.697 21.404", "Si 7.699 1.921 22.766", "Si 1.921 5.775 24.126", "Si 1.918 7.696 25.493", "Si 3.846 3.850 26.839", "Si 3.845 5.770 28.204", "Si 5.756 1.938 29.559", "Si 5.740 3.846 30.945", "Si 7.675 0.009 32.251", "Si 3.876 5.853 33.714", "Si 5.837 1.866 35.117", "Si 5.760 3.864 36.368", "Si 3.871 1.869 33.757", "Si 5.871 5.785 35.003", "Si 6.613 7.634 36.326", "Si 0.004 5.749 33.540", "Si 1.863 1.847 35.014", "Si 1.833 3.895 36.179", "Si 5.948 6.898 38.513", "Si 7.677 1.924 33.620", "Si 1.863 5.878 34.959", "Si 1.401 7.690 36.438", "Si 3.659 4.083 37.575", "Er 5.676 3.975 39.400", "Er 3.044 6.722 39.163", "Er 0.394 1.217 38.985", "Si 0.079 3.909 37.706", "Si 3.244 2.158 38.978", "Si 5.222 1.135 39.633", "Si 0.239 5.863 39.315", "Er 3.417 1.698 41.843", "Er 0.677 4.452 41.851", "Er 5.841 6.790 41.637", "Si 6.653 1.963 41.486", "Si 0.972 7.603 41.480", "Si 3.501 4.554 41.106", "Si 2.927 6.532 42.212", "Si 5.469 3.890 42.260", "Er 1.055 7.014 44.403", "Er 6.006 2.046 44.413", "Er 3.428 4.463 44.232", "Si 4.252 7.311 44.085", "Si 6.288 5.265 44.103", "Si 1.043 2.055 43.442", "Si 0.550 4.080 44.739", "Si 3.055 1.566 44.741", "Er 6.353 4.620 46.962", "Er 3.604 7.373 46.951", "Er 1.033 2.058 46.776", "Si 1.843 4.913 46.637", "Si 3.888 2.868 46.625", "Si 6.413 7.422 46.098", "Si 5.851 1.713 47.321", "Si 0.705 6.878 47.324", "Er 3.966 2.242 49.485", "Er 1.215 4.995 49.491", "Er 6.364 7.386 49.315", "Si 7.196 2.516 49.227", "Si 1.490 0.526 49.229", "Si 4.027 5.053 48.665", "Si 3.459 7.031 49.893", "Si 6.005 4.482 49.894", "Er 1.565 7.548 52.061", "Er 6.525 2.588 52.061", "Er 3.952 4.975 51.882", "Si 4.786 0.121 51.748", "Si 6.797 5.809 51.748", "Si 1.627 2.650 51.205", "Si 1.063 4.636 52.427", "Si 3.613 2.085 52.427"], "doped": ["Si 1.615 5.769 7.839", "Si 1.963 7.694 9.125", "Si 3.884 3.846 10.486", "Si 3.847 5.771 11.847", "Si 5.772 1.922 13.209", "Si 5.774 3.847 14.571", "Si 0.000 7.697 15.934", "Si 7.699 1.923 17.297", "Si 1.615 1.920 7.840", "Si 1.963 3.845 9.125", "Si 3.884 7.695 10.486", "Si 3.847 1.921 11.847", "Si 5.772 5.772 13.209", "Si 5.774 7.696 14.571", "Si 0.000 3.848 15.934", "Si 7.699 5.772 17.297", "Si 5.465 5.769 7.839", "Si 5.813 7.694 9.125", "Si 0.034 3.846 10.486", "Si 7.696 5.771 11.847", "Si 1.922 1.922 13.209", "Si 1.924 3.847 14.571", "Si 3.849 7.697 15.933", "Si 3.849 1.923 17.295", "Si 5.465 1.920 7.839", "Si 5.813 3.845 9.125", "Si 0.034 7.696 10.486", "Si 7.696 1.921 11.847", "Si 1.922 5.772 13.209", "Si 1.924 7.697 14.571", "Si 3.849 3.848 15.933", "Si 3.849 5.772 17.295", "H 0.142 5.769 7.637", "H 2.182 5.769 6.466", "H 2.180 1.920 6.466", "H 0.142 1.920 7.639", "H 3.991 5.769 7.637", "H 6.031 5.769 6.466", "H 3.992 1.920 7.635", "H 6.032 1.920 6.466", "Si 1.925 5.773 18.660", "Si 1.925 7.699 20.021", "Si 3.850 3.849 21.388", "Si 3.850 5.777 22.749", "Si 5.778 1.923 24.113", "Si 5.777 3.852 25.470", "Si 0.002 7.699 26.856", "Si 0.003 1.940 28.208", "Si 1.939 5.766 29.578", "Si 1.926 0.010 30.917", "Si 3.866 3.850 32.395", "Si 1.925 1.924 18.659", "Si 1.926 3.848 20.023", "Si 3.850 7.700 21.384", "Si 3.850 1.923 22.751", "Si 5.778 5.776 24.108", "Si 5.782 7.697 25.477", "Si 0.001 3.855 26.835", "Si 0.002 5.766 28.218", "Si 1.945 1.930 29.554", "Si 1.972 3.834 30.947", "Si 3.855 0.024 32.276", "Si 5.773 5.773 18.659", "Si 5.773 7.699 20.019", "Si 7.698 3.848 21.381", "Si 7.698 5.775 22.740", "Si 1.920 1.924 24.108", "Si 1.919 3.853 25.463", "Si 3.847 7.695 26.821", "Si 3.845 1.925 28.169", "Si 5.754 5.770 29.556", "Si 5.753 0.015 30.885", "Si -0.003 3.822 32.215", "Si 5.773 1.924 18.658", "Si 5.772 3.848 20.021", "Si 7.698 7.700 21.380", "Si 7.697 1.924 22.744", "Si 1.920 5.778 24.104", "Si 1.916 7.699 25.472", "Si 3.844 3.854 26.819", "Si 3.842 5.774 28.186", "Si 5.753 1.941 29.540", "Si 5.736 3.849 30.928", "Si 7.671 0.015 32.233", "Si 3.869 5.856 33.697", "Si 5.830 1.866 35.103", "Si 5.761 3.867 36.349", "Si 3.865 1.871 33.741", "Si 5.866 5.790 34.985", "Si 6.605 7.633 36.316", "Si -0.003 5.755 33.520", "Si 1.859 1.849 35.002", "Si 1.832 3.900 36.162", "Si 5.937 6.893 38.507", "Si 7.672 1.928 33.607", "Si 1.854 5.881 34.939", "Si 1.395 7.689 36.424", "Si 3.669 4.140 37.543", "Er 5.675 3.968 39.392", "Er 3.036 6.706 39.170", "Er 0.372 1.203 38.973", "Si 0.076 3.909 37.690", "Ge 3.180 2.177 38.971", "Si 5.223 1.126 39.640", "Si 0.232 5.853 39.304", "Er 3.427 1.695 41.858", "Er 0.683 4.450 41.845", "Er 5.842 6.784 41.639", "Si 6.655 1.956 41.484", "Si 0.976 7.600 41.475", "Si 3.511 4.558 41.116", "Si 2.929 6.534 42.215", "Si 5.478 3.886 42.258", "Er 1.058 7.015 44.403", "Er 6.010 2.048 44.415", "Er 3.433 4.463 44.232", "Si 4.256 7.313 44.088", "Si 6.292 5.264 44.102", "Si 1.049 2.058 43.446", "Si 0.554 4.081 44.738", "Si 3.058 1.566 44.747", "Er 6.355 4.620 46.962", "Er 3.606 7.372 46.952", "Er 1.035 2.059 46.776", "Si 1.845 4.914 46.637", "Si 3.890 2.871 46.628", "Si 6.414 7.421 46.097", "Si 5.852 1.712 47.322", "Si 0.706 6.878 47.324", "Er 3.968 2.242 49.486", "Er 1.216 4.996 49.492", "Er 6.364 7.385 49.315", "Si 7.197 2.516 49.227", "Si 1.491 0.527 49.229", "Si 4.028 5.053 48.666", "Si 3.459 7.031 49.894", "Si 6.006 4.482 49.894", "Er 1.565 7.548 52.061", "Er 6.525 2.588 52.061", "Er 3.952 4.975 51.882", "Si 4.786 0.121 51.748", "Si 6.797 5.809 51.748", "Si 1.627 2.650 51.205", "Si 1.063 4.636 52.427", "Si 3.613 2.085 52.427"]}, "run_times": ["r²SCAN relaxation in our DFT code, 23 runs (145 to 146 atoms): 131 to 215 s each on 16 vCPUs (AMD EPYC).", "search of the dopant's sites with the learned potential PET-MAD (145 atoms): 431 s on 16 vCPUs (AMD EPYC).", "r²SCAN single point in our DFT code, 20 runs (2 to 145 atoms): 3 to 406 s each on 16 vCPUs (AMD EPYC, Intel Xeon).", "HSE06 single point in our DFT code, 6 runs (145 atoms): 1,472 to 5,384 s each on 60 vCPUs (AMD EPYC, Intel Xeon).", "r²SCAN relaxation in our DFT code, 4 runs (580 atoms): 565 to 945 s each on 60 vCPUs (AMD EPYC, Intel Xeon).", "r²SCAN single point in our DFT code (580 atoms): 306 s on 32 vCPUs (AMD EPYC).", "run in our DFT code that needed a larger machine, 3 runs (580 atoms): 703 to 848 s each on 32 vCPUs (AMD EPYC).", "r²SCAN single point in our DFT code, 3 runs (580 atoms): 587 to 815 s each on 60 vCPUs (Intel Xeon).", "r²SCAN band edges of a bulk crystal in our DFT code, 2 runs (2 atoms): 5 s each on 16 vCPUs (AMD EPYC).", "HSE06 band edges of a bulk crystal in our DFT code (2 atoms): 7 s on 16 vCPUs (AMD EPYC)."]}